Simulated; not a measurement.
{"formula": "La3Pt2Sn4", "space_group": "C2/m", "property": "orbital make-up of the electronic states", "method": {"name": "r²SCAN, with Löwdin's projections of the states", "program": "our DFT code", "known_error": "In our tests on 61 crystals, our DFT code and VASP agreed within 0.05 eV on a centre and 1 point on a share nine times in ten, but another choice of orbitals often changes a share by 10 to 60% of itself, and typically moves a centre by 0.1 eV, or by 0.3 for an early metal's d and 0.7 for a metal's p."}, "notes": ["Our DFT code projects the states on free atoms' orbitals, made orthogonal by Löwdin's method, and our own script averages over energy, so counts and shares are approximate.", "A shell's centre is the mean energy of the middle 80% of its filled states, over all its element's atoms, and its marks are the means around their 10% and 90% points. Its count includes its share of the bonds, so a formally empty shell has one too.", "Energies are from the Fermi level, and states are counted down to −12 eV, or −17 for La 5d, Sn 5s and Sn 5p. A shell may have gaps between its marks, so its centre is a mean and needn't be a level. Weight in a distant band can pull a mark far out, and the centre too.", "Densities of states are of both spins, and are converged to about 5%, except beside narrow peaks and in dips. Those at the Fermi level are averaged over about 0.1 eV, so beside a steep edge they take in its tail.", "The rest of the states lies in shells that aren't named, such as most elements' outer s, or in no orbital, as between the atoms. Most metals' empty p shells aren't projected on, so their neighbours' counts and shares take in part of that weight.", "The d shell of La is wide enough to take in part of the neighbours' states, so its weight in the filled states and at the Fermi level can be too high.", "The f shell of La is empty in the free atom, so its count is mixed in from other states, and its weight in the filled states and at the Fermi level depends much on the projection.", "These states are calculated without spin–orbit coupling, which would split Pt 5d and Sn 5p."], "values": {"filled_shells": {"La 5d": {"electrons_per_atom": 2.1, "centre_eV": -2.33, "lower_mark_eV": -6.9, "upper_mark_eV": -0.3}, "La 4f": {"electrons_per_atom": 0.2, "centre_eV": -1.75, "lower_mark_eV": -4.7, "upper_mark_eV": -0.2}, "Pt 5d": {"electrons_per_atom": 9.0, "centre_eV": -3.33, "lower_mark_eV": -4.5, "upper_mark_eV": -1.9}, "Sn 5s": {"electrons_per_atom": 1.4, "centre_eV": -7.65, "lower_mark_eV": -9.2, "upper_mark_eV": -3.1}, "Sn 5p": {"electrons_per_atom": 2.7, "centre_eV": -2.68, "lower_mark_eV": -5.5, "upper_mark_eV": -0.7}}, "states_at_the_fermi_level_per_eV_per_atom": 0.59, "mean_states_per_eV_per_atom_in_ranges_from_the_fermi_level": {"−1.5 to 0 eV": 0.62, "−0.3 to 0 eV": 0.5, "0 to 0.3 eV": 0.61, "0 to 1.5 eV": 0.61}, "shares_at_the_fermi_level_percent": {"La 5d": 50, "Sn 5p": 25, "Pt 5d": 11, "La 4f": 5, "Sn 5s": 3, "the rest": 6}, "states_at_the_fermi_level_per_eV_per_atom_of_its_element": {"La 5d": 0.89, "La 4f": 0.089, "Pt 5d": 0.29, "Sn 5s": 0.035, "Sn 5p": 0.33}}, "structure": {"cell": {"a": 11.313, "b": 4.825, "c": 9.134, "beta": 106.92}, "sites": [["La", "2a", 0, 0, 0], ["La", "4i", 0.3691, 0, 0.314], ["Pt", "4i", 0.3461, 0, 0.6704], ["Sn", "4i", 0.1073, 0, 0.4232], ["Sn", "4i", 0.2857, 0, 0.9293]], "relaxed_in": "r²SCAN", "starting_structure": "a calculated one from the Alexandria database"}, "ground_state": {"method": "r²SCAN", "program": "our DFT code", "energy_above_hull_meV_per_atom": 52, "magnetic_order": "none"}, "notes_on_the_results": {"notes": ["Within 1.5 eV of the Fermi level the density of states, per eV and atom and averaged over about 0.1 eV, is highest (1.58) at the upper end of that range. Within 1.5 eV of the Fermi level it is lowest (0.35) at −0.30 eV."]}, "run_times": {"this_property": ["Our DFT code, r²SCAN single point with density of states (9 atoms, 256 k-points, 1,800-point k-mesh for the density of states): 92 s on 16 vCPUs (Intel Xeon)."]}}